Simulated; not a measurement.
{"formula": "C6H16BrN", "space_group": "P2_1", "property": "refractive index and optical absorption", "method": {"name": "r²SCAN+rVV10 by independent particles, moved to HSE06's gap, without excitons, local fields, phonons or spin–orbit coupling", "program": "dft", "known_error": "In our tests on three crystals of molecules or rare-gas atoms the refractive index was 6 to 9% too high, partly because their relaxed cells are denser than the measured ones."}, "notes": ["The onsets rest on HSE06's gap, which is too narrow in such crystals, and leave out excitons, which lower a real edge and so take back much of that error, or reverse it. In our two tests, that gap lay 0.3 and 0.4 eV above the measured edge of absorption.", "The remaining notes are on the crystal's structure and ground state.", "In a crystal of molecules, the gap in r²SCAN+rVV10 was typically 35 to 45% narrower than by G₀W₀ in our tests."], "caution": "Some of these results are doubtful; see the notes after them.", "values": {"refractive_index_at_long_wavelengths": 1.6, "electronic_permittivity": 2.55, "refractive_index_at_589_nm": 1.61, "refractive_index_at_589_nm_by_polarisation": {"at 44° from c": 1.61, "at 18° from a": 1.62, "along b": 1.62}, "birefringence_at_long_wavelengths": 0.013, "birefringence_at_589_nm": 0.014, "abbe_number": 53, "onset_of_direct_absorption_at_1_per_μm_eV": 6.56, "onset_above_band_gap_eV": 0.07, "onset_of_direct_absorption_at_10_per_μm_eV": 6.89, "direct_absorption_at_589_nm_per_μm": 0, "efficiency_of_an_ideal_solar_cell_0.5_μm_thick_by_direct_absorption_percent": 0.0}, "structure": {"cell": {"a": 7.638, "b": 7.928, "c": 7.741, "beta": 116.28}, "sites": [["C", "2a", 0.0908, 0, 0.3418], ["C", "2a", 0.1093, 0.4412, 0.8043], ["C", "2a", 0.2607, 0.4559, 0.7284], ["C", "2a", 0.364, 0.5191, 0.147], ["C", "2a", 0.3845, 0.639, 0.3077], ["C", "2a", 0.3878, 0.3366, 0.2114], ["H", "2a", 0.0825, 0.1289, 0.388], ["H", "2a", 0.0615, 0.527, 0.0326], ["H", "2a", 0.1013, 0.3111, 0.8471], ["H", "2a", 0.1422, 0.9196, 0.4691], ["H", "2a", 0.1564, 0.6739, 0.9422], ["H", "2a", 0.1954, 0.9963, 0.2811], ["H", "2a", 0.2095, 0.3859, 0.5934], ["H", "2a", 0.2785, 0.5878, 0.6982], ["H", "2a", 0.2769, 0.6096, 0.3607], ["H", "2a", 0.2751, 0.3023, 0.2559], ["H", "2a", 0.3806, 0.2488, 0.1], ["H", "2a", 0.3652, 0.7698, 0.2587], ["H", "2a", 0.4029, 0.4062, 0.8288], ["H", "2a", 0.4709, 0.5509, 0.0942], ["H", "2a", 0.4698, 0.8223, 0.6652], ["H", "2a", 0.4699, 0.1259, 0.5734], ["N", "2a", 0.1658, 0.5473, 0.9822], ["Br", "2a", 0.1554, 0.9467, 0.8577]], "relaxed_in": "r²SCAN+rVV10", "starting_structure": "a measured one from the Crystallography Open Database"}, "ground_state": {"method": "r²SCAN+rVV10", "program": "dft", "energy_above_hull_meV_per_atom": 50, "magnetic_order": "none"}, "notes_on_the_results": {"notes": ["Every transition is moved up by 0.81 eV, which makes the least direct gap 6.52 eV, as in HSE06. The band gap in HSE06 is 6.49 eV, and without phonons nothing is absorbed between the two.", "The transition across r²SCAN+rVV10's least direct gap, at Γ, is allowed: its Kane energy 2|p|²/m is 1.29 eV, as a mean over polarisations. That is summed over the 2 transitions within about 0.03 eV of the lowest.", "Some polarisation reaches 1 per μm at 6.54 eV, and at 6.73 eV all of them do, a spread of 0.19 eV. The first polarisation lies nearly perpendicular to the ab plane and the last along b, 90° apart.", "Up to 14 eV, the mean ε₂, smoothed by 0.1 eV, has peaks of 1.8 at 7.8 eV, 3.3 at 10.5 eV and 3.0 at 12.7 eV.", "Spin–orbit coupling, which is left out, narrows the least direct gap by 0.09 eV, and may move the onsets by as much.", "The remaining notes are on the crystal's structure and ground state.", "Its volume ends 6% smaller than in the measured structure from which it began. The calculation leaves out thermal and zero-point expansion."]}, "run_times": {"this_property": ["HSE06 single point with band energies (48 atoms, 20 k-points, bands at 7 k-points): 30 s on 16 vCPUs (AMD EPYC).", "r²SCAN+rVV10 single point with independent-particle optics (48 atoms, 48 k-points, 166 bands, k·p interpolation between the k-points): 41 s on 16 vCPUs (AMD EPYC).", "r²SCAN+rVV10 single point with independent-particle optics (48 atoms, 48 k-points, 1 k-point for the optics, 80 empty bands): 29 s on 16 vCPUs (AMD EPYC).", "Together these used 27 vCPU-minutes."]}}